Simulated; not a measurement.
{"formula": "C7H6N6O6", "space_group": "P-1", "property": "orbital make-up of the electronic states", "method": {"name": "r²SCAN+rVV10, with Löwdin's projections of the states", "program": "our DFT code", "known_error": "In our tests on 61 crystals, our DFT code and VASP agreed within 0.05 eV on a centre and 1 point on a share nine times in ten, but another choice of orbitals often changes a share by 10 to 60% of itself, and typically moves a centre by 0.1 eV, or by 0.3 for an early metal's d and 0.7 for a metal's p."}, "notes": ["Our DFT code projects the states on free atoms' orbitals, made orthogonal by Löwdin's method, and our own script averages over energy, so counts and shares are approximate.", "A shell's centre is the mean energy of the middle 80% of its filled states, over all its element's atoms, and its marks are the means around their 10% and 90% points. Its count includes its share of the bonds, so a formally empty shell has one too.", "What a shell has below the lowest energy that is counted, as in the 2s bands of N, O and F, is left out, so its count can be short.", "Energies are from the valence-band top, and states are counted down to −12 eV. A shell may have gaps between its marks, so its centre is a mean and needn't be a level. Weight in a distant band can pull a mark far out, and the centre too.", "The shares of the highest filled and the lowest empty state are means over any states that are degenerate with them. Those within 0.3 eV can differ, since a flatter band nearby can outweigh that state.", "The rest of the states lies in shells that aren't named, such as most elements' outer s, or in no orbital, as between the atoms."], "caution": "The crystal's structure or ground state is in some doubt; see the notes after the results.", "values": {"filled_shells": {"C 2p": {"electrons_per_atom": 2.4, "centre_eV": -5.56, "lower_mark_eV": -9.4, "upper_mark_eV": -1.5}, "H 1s": {"electrons_per_atom": 0.5, "centre_eV": -7.21, "lower_mark_eV": -9.9, "upper_mark_eV": -4.8}, "O 2p": {"electrons_per_atom": 4.4, "centre_eV": -3.85, "lower_mark_eV": -8.7, "upper_mark_eV": -1.4}, "N 2p": {"electrons_per_atom": 2.9, "centre_eV": -5.96, "lower_mark_eV": -9.4, "upper_mark_eV": -0.8}}, "shares_within_0.3_eV_of_the_valence_band_top_percent": {"N 2p": 45, "C 2p": 39, "O 2p": 15, "the rest": 2}, "shares_within_0.3_eV_of_the_conduction_band_bottom_percent": {"O 2p": 42, "N 2p": 31, "C 2p": 24, "H 1s": 1, "the rest": 3}, "shares_of_the_highest_filled_state_percent": {"N 2p": 46, "C 2p": 36, "O 2p": 15, "the rest": 2}, "shares_of_the_lowest_empty_state_percent": {"O 2p": 43, "N 2p": 30, "C 2p": 23, "H 1s": 1, "the rest": 3}}, "structure": {"cell": {"a": 7.445, "b": 7.6, "c": 8.922, "alpha": 104.16, "beta": 94.47, "gamma": 100.8}, "sites": [["C", "2i", 0.0596, 0.2523, 0.0953], ["C", "2i", 0.0576, 0.7208, 0.2099], ["C", "2i", 0.12, 0.8303, 0.9739], ["C", "2i", 0.127, 0.3548, 0.8705], ["C", "2i", 0.1768, 0.8109, 0.1182], ["C", "2i", 0.1837, 0.3483, 0.0184], ["C", "2i", 0.2361, 0.798, 0.4573], ["H", "2i", 0.1785, 0.0467, 0.4466], ["H", "2i", 0.2176, 0.9003, 0.9123], ["H", "2i", 0.3238, 0.4105, 0.0732], ["H", "2i", 0.3097, 0.5753, 0.5109], ["H", "2i", 0.3535, 0.0613, 0.5891], ["H", "2i", 0.4194, 0.7877, 0.637], ["O", "2i", 0.0143, 0.1333, 0.3048], ["O", "2i", 0.2659, 0.3739, 0.6517], ["O", "2i", 0.272, 0.3274, 0.3128], ["O", "2i", 0.3786, 0.5816, 0.8685], ["O", "2i", 0.4524, 0.7779, 0.2303], ["O", "2i", 0.449, 0.0245, 0.1499], ["N", "2i", 0.1016, 0.6934, 0.3462], ["N", "2i", 0.1192, 0.2382, 0.2472], ["N", "2i", 0.2662, 0.4429, 0.7905], ["N", "2i", 0.2725, 0.9842, 0.4893], ["N", "2i", 0.3287, 0.7152, 0.5421], ["N", "2i", 0.372, 0.876, 0.1705]], "relaxed_in": "r²SCAN+rVV10", "starting_structure": "a measured one from the Crystallography Open Database"}, "ground_state": {"method": "r²SCAN+rVV10", "program": "our DFT code", "energy_above_hull_meV_per_atom": 537, "magnetic_order": "none"}, "notes_on_the_results": {"notes": ["The remaining notes are on the crystal's structure and ground state.", "In our tests on crystals of molecules, so narrow a gap in r²SCAN+rVV10 was typically 25 to 40% narrower than HSE06's, which may itself be too narrow."]}, "run_times": {"this_property": ["Our DFT code, r²SCAN+rVV10 single point with density of states (50 atoms, 48 k-points, 448-point k-mesh for the density of states): 1.9 min on 16 vCPUs (AMD EPYC)."]}}